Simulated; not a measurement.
{"formula": "Cu2B2SeS3", "space_group": "C2", "property": "point defect", "of": {"defect": "Se on S's site", "site": ["S", "4c", 0.2499, 0.7674, 0.3059]}, "method": {"name": "HSE06 supercell at one k-point, with the atoms held where r²SCAN left them after a search in PBEsol, and corrected for its size", "program": "VASP 6.6.1, with our DFT code for the band gap and the permittivities, and pydefect 0.10.1 for the correction", "known_error": "This sort of defect wasn't checked systematically, but donors' levels deeper than 0.1 eV were 0.3 eV from measured ones on average, and anion vacancies' 0.5 eV."}, "notes": ["An electron that might trap itself beside it wasn't sought. Only the nearest neighbours are listed, so longer bonds may be left out.", "The remaining notes are on the crystal's structure and ground state.", "r²SCAN puts Cu's and Ag's filled d levels too high, so such a compound's gap is typically 0.6 to 1.1 eV too narrow, and can close."], "caution": "Some of these results are doubtful; see the notes after them.", "values": {"host_band_gap_eV": 2.57, "stable_charges": [0], "transition_levels": []}, "structure": {"cell": {"a": 10.436, "b": 5.014, "c": 5.116, "beta": 118.37}, "sites": [["Cu", "4c", 0.1335, 0, 0.8728], ["B", "4c", 0.1283, 0.5226, 0.3879], ["Se", "2a", 0, 0.3104, 0], ["S", "2b", 0, 0.7168, 0.5], ["S", "4c", 0.2499, 0.7674, 0.3059]], "relaxed_in": "r²SCAN", "starting_structure": "a calculated one from the Open Quantum Materials Database"}, "ground_state": {"method": "r²SCAN", "program": "our DFT code", "energy_above_hull_meV_per_atom": 21, "magnetic_order": "none"}, "notes_on_the_results": {"notes": ["Charges from +2 to −2 were calculated, in a supercell of 64 atoms whose images lie 10.2 Å apart. There, at one mean-value k-point, away from Γ, VASP relaxed 18 defect structures with PBEsol, and then, with r²SCAN, the best at each charge that the defect held. A relaxation stops, often at its first step in the second functional, once it is predicted to gain under 4 meV more in the first or 8 meV in the second, and that gain is counted. One that runs out of steps may have up to 50 meV left. The size correction (after Kumagai and Oba) uses a static permittivity of 9.2 to 9.5 by axis. Of two sites it is on the one that is lowest at a charge of 0, by 0.01 eV in PBEsol. Its other charges were started only there, and on another site its levels may differ.", "VASP then ran HSE06 on two of the defect's structures and on the perfect cell, with the atoms held. Those are the states that were stable in r²SCAN or might become so, and the hybrid hasn't tested any other charge. The valence-band top is the perfect cell's highest level, moved by r²SCAN's step from its k-point to the true top, and the gap of 2.6 eV is HSE06's by our DFT code.", "The defect is neutral at every Fermi level, with no level found in the gap. No positive state was found to be stable in the gap. No negative state was found to be stable in the gap (though the crossing (0/−2) lies only 0.29 eV inside the conduction band).", "Counting from the valence-band top, the study from r²SCAN's energies, in the same gap, has no level in the gap.", "At a charge of 0, it has 2 B at 2.07 Å and 2 Cu at 2.37 Å, where S had 2 B at 1.95 Å and 2 Cu at 2.28 Å.", "HSE06 often makes so wide a gap too narrow, by a few tenths of an eV or, in the widest, by over 2 eV, so levels may lie further from one edge or both than is given, and one just inside the true gap may be missed."]}, "run_times": {"this_property": ["Our DFT code, r²SCAN single point (8 atoms, 75 k-points): 9 s on 4 vCPUs (AMD EPYC).", "Our DFT code, HSE06 single point with band energies (8 atoms, 75 k-points, bands at 3 k-points): 45 s on 16 vCPUs (AMD EPYC).", "Our DFT code, r²SCAN single point with band energies (8 atoms, 180 k-points, bands at 4 k-points): 15 s on 4 vCPUs (AMD EPYC).", "Our DFT code, r²SCAN DFPT Γ-point phonons, permittivity and Born charges with their ground state (8 atoms, 128 k-points, further k-points of its own for the field's response): 28 s on 16 vCPUs (AMD EPYC).", "pydefect, finite-size charge corrections, 16 runs: 2 to 4 s each on 4 vCPUs, summing to 40 s.", "Its runs, timed or not, include those on the perfect crystal, and the semilocal search for the defect's structures."]}}